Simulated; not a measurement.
{"formula": "LaTiGe", "space_group": "I4/mmm", "property": "electric field gradients and quadrupole couplings", "method": {"name": "r²SCAN", "program": "dft", "known_error": "In our tests on 74 crystals, none a known magnet or with a U, 83 quadrupole couplings lay typically 10% from the measured ones, but small ones can be far off, and in four salts with nearly degenerate d orbitals Fe's Mössbauer splittings were mostly 1.6 to 3 times too large."}, "notes": ["The gradients are for atoms at rest. Vzz is the tensor's principal value of largest size. A coupling is the size of eQVzz/h, for the isotope's tabulated quadrupole moment Q (Stone, IAEA, INDC(NDS)-0833, 2021).", "The gradients are those of the magnetic state, whose order, uneven filling of the orbitals or slight distortion can give a site a gradient or an asymmetry that the structure's symmetry forbids. Where it makes a site's atoms differ, the largest is given. An NQR line leaves out the hyperfine field of that order, which would split it.", "The remaining notes are on the crystal's structure and ground state.", "r²SCAN can give a metal moments that are too large, or that the real one lacks, and can choose the wrong order."], "caution": "Some of these results are doubtful; see the notes after them.", "structure": {"cell": {"a": 4.19, "c": 16.373}, "sites": [["La", "4e", 0, 0, 0.1733], ["Ti", "4c", 0, 0.5, 0], ["Ge", "4e", 0, 0, 0.388]], "relaxed_in": "r²SCAN", "starting_structure": "a calculated one from the Alexandria database"}, "values": {"sites": {"La": {"Vzz_1e21_V_per_m2": 1.58, "asymmetry": 0.0, "Vzz_axis": "along c", "isotope": "139La", "quadrupole_coupling_size_MHz": 7.86, "highest_NQR_line_MHz": 1.68}, "Ti": {"Vzz_1e21_V_per_m2": 0.91, "asymmetry": 0.39, "isotope": "49Ti", "quadrupole_coupling_size_MHz": 5.44, "highest_NQR_line_MHz": 1.15}, "Ge": {"Vzz_1e21_V_per_m2": 0.66, "asymmetry": 0.0, "isotope": "73Ge", "quadrupole_coupling_size_MHz": 3.13, "highest_NQR_line_MHz": 0.522}}}, "ground_state": {"method": "r²SCAN", "program": "dft", "energy_above_hull_meV_per_atom": 10, "magnetic_order": "ferromagnetic"}, "notes_on_the_results": {"notes": ["At Ti and Ge, a coarser mesh of k-points may change the gradient by up to a quarter, or by 0.04 × 10²¹ V/m² where it is small."]}, "run_times": {"this_property": ["r²SCAN single point with electric field gradients, 2 runs (6 atoms, spin-polarised): 21 s (1,600 k-points) and 40 s (3,087 k-points) on 16 vCPUs (AMD EPYC)."]}}